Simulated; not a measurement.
{"formula": "Fe2IrAl", "space_group": "F-43m", "property": "magnetocrystalline anisotropy and orbital moments", "method": {"name": "r²SCAN with spin–orbit coupling, by second variation with a local stand-in for r²SCAN's exchange–correlation kernel in the spins' response", "program": "dft", "known_error": "We haven't tested its orbital moments against measurements."}, "notes": ["Orbital moments are means over a site's atoms, within atomic spheres, in second variation, and positive where parallel to the atom's spin.", "The finest k-mesh has 729 points, with 42 empty bands and a smearing of 0.1 eV.", "An element's sites are numbered as they come in the structure.", "The remaining notes are on the crystal's structure and ground state.", "r²SCAN puts the magnetic metals Cr, Fe and Co too low in energy beside many of their compounds, so one that has been made can seem unstable, most of all where that element is among its competing phases.", "r²SCAN can give a metal moments that are too large, or that the real one lacks, and can choose the wrong order."], "values": {"anisotropy_constant_MJ_per_m3": null, "spin_magnetisation_T": 1.27, "orbital_moments_μB": {"spins along a": {"Fe1": 0.06, "Fe2": 0.062, "Ir": 0.046, "Al": 0.005}}}, "structure": {"cell": {"a": 5.894}, "sites": [["Fe", "4a", 0, 0, 0], ["Fe", "4c", 0.25, 0.25, 0.25], ["Ir", "4b", 0.5, 0.5, 0.5], ["Al", "4d", 0.75, 0.75, 0.75]], "relaxed_in": "r²SCAN", "starting_structure": "a calculated one from the Open Quantum Materials Database"}, "ground_state": {"method": "r²SCAN", "program": "dft", "energy_above_hull_meV_per_atom": 93, "magnetic_order": "ferromagnetic"}, "notes_on_the_results": {"notes": ["Spin–orbit coupling is added to the collinear state by second variation. In r²SCAN the spin moments within atomic spheres are Fe1 2.53, Fe2 2.98, Ir 0.41, Al −0.07 μB.", "The crystal and its order are cubic, so to second order in the coupling no direction is favoured. The fourth-order constant that is left isn't calculated. In a metal it is usually some hundredths of a MJ/m³, but can be much more where an atom has a large orbital moment."]}, "run_times": {"this_property": ["r²SCAN single point with force-theorem magnetic anisotropy (4 atoms, 9×9×9 k-mesh, spin-polarised): 20 s on 4 vCPUs (Intel Xeon)."]}}